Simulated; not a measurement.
{"formula": "Li2SnF6", "space_group": "P4_2/mnm", "property": "spin–orbit splittings at the band edges", "method": {"name": "r²SCAN with spin–orbit coupling", "program": "dft", "known_error": "In our tests on 11 semiconductors with no atom heavier than tellurium, r²SCAN's split-off energies were typically 5% under the measured ones (in Carrier and Wei, arXiv:cond-mat/0403409), while its gaps are usually too narrow, and its spin splittings have had only one test against measurement (Sakano et al., arXiv:1205.3005)."}, "notes": ["The bands, and so the gap, were made self-consistent with spin–orbit coupling, with no atom moved.", "The crystal has an inversion, which with time reversal keeps every level twofold, so no band's spins are split.", "The remaining notes are on the crystal's structure and ground state.", "The gap of a halide in r²SCAN is typically 25 to 35% too narrow, by our tests."], "values": {"r²SCAN_gap_without_the_coupling_eV": 6.22, "r²SCAN_gap_with_the_coupling_eV": 6.22, "valence_top_at": "Γ", "conduction_bottom_at": "Γ", "valence_spin_splitting_meV": 0, "valence_spin_splitting_coefficient_α_eV_Å": 0, "conduction_spin_splitting_meV": 0, "conduction_spin_splitting_coefficient_α_eV_Å": 0}, "structure": {"cell": {"a": 4.695, "c": 9.132}, "sites": [["Li", "4e", 0, 0, 0.3387], ["Sn", "2a", 0, 0, 0], ["F", "4f", 0.2982, 0.2982, 0], ["F", "8j", 0.3021, 0.3021, 0.3387]], "relaxed_in": "r²SCAN", "starting_structure": "a calculated one from the Materials Cloud three-dimensional crystals database, as copied in the data set Massive Atomic Diversity"}, "ground_state": {"method": "r²SCAN", "program": "dft", "energy_above_hull_meV_per_atom": 10, "magnetic_order": "none"}, "notes_on_the_results": {"notes": ["Without the coupling, neither edge is a threefold level that lies clear of the other bands, so no split-off energy is given.", "The remaining notes are on the crystal's structure and ground state.", "The crystal lies 10 meV per atom above another structure of this formula, one from the Materials Project in space group P-31m."]}, "run_times": {"this_property": ["r²SCAN+SOC single point with band energies (18 atoms, 75 k-points, with a search for the band edges over many further k-points): 8 s on 16 vCPUs (AMD EPYC)."]}}